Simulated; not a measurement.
{"film": "amorphous In–Ga–Zn oxide (In:Ga:Zn = 1:3:2)", "defect": "none", "method": "Plane-wave PAW DFT in VASP 6.6.1, with the potentials In_d, Ga_d_GW, Zn, O and H, at 450 eV, in a periodic amorphous cell of about 72 metal atoms, made self-consistent at the one k-point (¼, ¼, ¼). Each run begins with a rough one in PBEsol, which in a charged cell gives a BRMIX warning, as it starts from neutral atoms. Every run is a single point at a structure that r²SCAN relaxed in our DFT code, in a cell that a learned potential had quenched. r²SCAN and LAK are meta-GGAs, and HSE06 is a screened hybrid. A quadrupole coupling, as NMR sees it, is C_Q = eQV_zz/h, where V_zz is the largest principal value in size of the electric field gradient at the nucleus, with the atoms at rest and no spin. η is that tensor's asymmetry, from 0 to 1, and near 1 the sign of C_Q means little. Q is 2.85783 for ²H, −25.58 for ¹⁷O, 772 for ¹¹⁵In, 107 for ⁷¹Ga and 122 for ⁶⁷Zn, in mb (Pyykkö, Mol. Phys. 116, 1328, 2018), the last good to 8%. The cores are frozen, so their polarisation is left out. Semicore r²SCAN frees the s and p shells under the metals' d shells, with their _sv_GW potentials at 520 eV. In, Ga and Zn count as bonded to O within 2.65, 2.35 and 2.5 Å, and to H within 2.45, 2.2 and 2.25, and H to O within 1.3.", "film's_making": "The film is modelled by 8 cubic, periodic and stoichiometric cells of 168 atoms, with no surface and no hydrogen of their own. A learned potential cooled each from a melt, at 10 K/ps from 1,900 to 700 K, at no pressure. r²SCAN relaxed the cells to zero pressure, though a cube keeps a shear stress of about 1 GPa, and aged them: it put a vacancy (neutral, and +2) or a proton at each O, or a hydride beside each metal atom, relaxed, undid that and relaxed again, and kept any form that was over 0.04 eV lower with no O–O or metal–metal bond. A wider search can still find lower ones. A sputtered or ALD film isn't made so, and its structure may differ.", "known_errors": "Against PySCF's r²SCAN with all electrons in 11 small molecules, the gradients at In, Ga and Zn were on average 10 to 12% too small with the usual potentials, and 2 to 4% with semicore ones, which free the next s and p shells. With either they were about 4% too small at O, and 3% too large at H. In four cells of amorphous InGaZnO₄, semicore potentials raised In's by 10%, Ga's by 9% and Zn's by 4%. No value here is corrected for that. In five defects' cells with the usual potentials, a cutoff of 600 eV or four k-points moved an element's in r²SCAN by under 1% on average. No larger cell was tried, and no second code has repeated a film.", "lab_check": "Against seven measured couplings of Zn, Ga and O in crystalline oxides and hydroxides, r²SCAN's median miss was 20%, which misses our bar of 15%, LAK's 20% and HSE06's 18%. r²SCAN's were 20 to 26% too small at three Ga, 43% at the one Zn, and up to 17% too large at three O. With semicore potentials, which we tried afterwards, its median miss was 18%. We found none at In or H, or in a film.", "summary_of": "Quadrupole couplings", "density_g/cm³": 5.48, "cells": 8, "the mean size of ¹¹⁵In's C_Q over a cell's atoms, in MHz": {"values": 8, "mean": {"r²SCAN": 208, "LAK": 206, "HSE06": 220, "semicore r²SCAN": 227}, "standard_deviation": {"r²SCAN": 21, "LAK": 21, "HSE06": 23, "semicore r²SCAN": 24}, "least": {"r²SCAN": 176, "LAK": 175, "HSE06": 186, "semicore r²SCAN": 194}, "most": {"r²SCAN": 251, "LAK": 248, "HSE06": 265, "semicore r²SCAN": 275}}, "the mean size of ¹⁷O's C_Q over a cell's atoms, in MHz": {"values": 8, "mean": {"r²SCAN": 4.19, "LAK": 3.92, "HSE06": 4.35, "semicore r²SCAN": 4.2}, "standard_deviation": {"r²SCAN": 0.16, "LAK": 0.14, "HSE06": 0.16, "semicore r²SCAN": 0.16}, "least": {"r²SCAN": 3.9, "LAK": 3.66, "HSE06": 4.05, "semicore r²SCAN": 3.91}, "most": {"r²SCAN": 4.43, "LAK": 4.13, "HSE06": 4.6, "semicore r²SCAN": 4.43}}, "the mean size of ⁶⁷Zn's C_Q over a cell's atoms, in MHz": {"values": 8, "mean": {"r²SCAN": 21.7, "LAK": 22.1, "HSE06": 22.3, "semicore r²SCAN": 22.5}, "standard_deviation": {"r²SCAN": 1.1, "LAK": 1.2, "HSE06": 1.1, "semicore r²SCAN": 1.2}, "least": {"r²SCAN": 20.0, "LAK": 20.3, "HSE06": 20.6, "semicore r²SCAN": 20.5}, "most": {"r²SCAN": 23.6, "LAK": 24.1, "HSE06": 24.1, "semicore r²SCAN": 24.4}}, "the mean size of ⁷¹Ga's C_Q over a cell's atoms, in MHz": {"values": 8, "mean": {"r²SCAN": 16.1, "LAK": 16.1, "HSE06": 16.7, "semicore r²SCAN": 17.5}, "standard_deviation": {"r²SCAN": 1.1, "LAK": 1.1, "HSE06": 1.1, "semicore r²SCAN": 1.2}, "least": {"r²SCAN": 14.4, "LAK": 14.4, "HSE06": 14.9, "semicore r²SCAN": 15.6}, "most": {"r²SCAN": 17.9, "LAK": 18.0, "HSE06": 18.7, "semicore r²SCAN": 19.6}}}